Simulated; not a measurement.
{"material": "In₀.₁₂₅Al₀.₁₈₇₅Ga₀.₆₈₇₅N/Al₀.₁₂₅Ga₀.₈₇₅N on GaN(0001)", "family": "junctions of wurtzite nitrides and oxides", "design": {"substrate": "GaN", "face": "0001", "first": "In0.125Al0.1875Ga0.6875N", "second": "Al0.125Ga0.875N"}, "junction": "In₀.₁₂₅Al₀.₁₈₇₅Ga₀.₆₈₇₅N/Al₀.₁₂₅Ga₀.₈₇₅N on GaN(0001)", "substrate": "GaN", "face": "0001", "method": "VASP 6.6.1, with our DFT code for larger cells. Each layer is strained to the substrate's lattice and relaxed in r²SCAN+rVV10. Its band edges are HSE06's, plus the shift that spin–orbit coupling gives the valence edge in r²SCAN. A superlattice of the two, relaxed in r²SCAN, lines them up. An alloy's conduction edge is the centre of its lowest unfolded valley. For the first layer, our DFT code then relaxed the small cell and several random ones of 256 atoms in r²SCAN+rVV10, under the same strain, and calculated their levels in HSE06. The random cells' mean edges take the place of the small cell's. They are lined up with that cell by the mean potential at their atoms. The two programs' energies are matched at the small cell's highest filled and lowest empty levels, and our DFT code's unfolded weights are scaled to match VASP's in the small cell. The superlattice, the spin–orbit shift and the structures that are shown are the small cell's.", "check_against_measurements": {"summary": "Against ten measured wurtzite junctions, all with GaN or ZnO as one side, changes in the barrier for holes were worse than predicting none. That comes from ScAlN on GaN, which missed a second-hand value (Jin et al., 2020, as quoted by Lonergan et al., 2026) by 0.79 eV. Our DFT code gives the same barrier within 0.01, and the cause is unchecked. Scandium was left out of these rules after that was seen. The other nine missed by 0.07 on average, where their measured barriers average only 0.11 and none is over 0.25, so they miss the bar too. Of four barriers for electrons, two came out at about half the measured value, and one at over twice it. Larger barriers are unchecked, and the gaps weren't scored.", "properties": {"barrier for electrons": {"bar": "missed, with only four measured junctions against the six needed, which were 0.18 eV off on barriers that average 0.33", "least_change_taken_as_resolved": "0.35 eV"}, "barrier for holes": {"bar": "missed, with an error in a change of 0.25 eV, or 0.09 without one junction with scandium, where predicting no change has 0.17 and the bar is half of that", "least_change_taken_as_resolved": "0.35 eV"}}, "failed": {"barrier for holes, counting one junction with scandium, which was then left out of the family": "an error in a change of 0.25 eV, against a bar of 0.09 and 0.17 for predicting no change"}}, "limits": "The atoms are at rest and the interfaces abrupt. Each layer is taken as coherent and uniform, whether or not it could be grown so. This method's gaps are mostly too small, by up to about 0.3 eV in cubic III–V compounds, 0.5 in cubic II–VI ones and 0.9 in ZnO, so it can close a narrow gap that is really open. On this polar face the layers' polarisation gives them fields. The barriers are the steps at the interfaces, without those. In the first layer, the small cell lines indium up in a chain, which tends to lift and split its top valence levels. That is why the edges are from larger cells. The splitting and the structures that are shown, the superlattice's too, have the chain, and aren't the random alloy's. The random cells' standard errors are only from the scatter between them, and their edges aren't known to have converged with their size. The alloy of the second layer has only its small cell. An alloy's small cell can split its top valence bands without any strain, which lifts its valence edge. The small cell also mixes the valleys, so the conduction edge can lie 0.3 eV or more above the cell's lowest level, and is then uncertain by about 0.1. The line-up is the mean over two cuts of the alloy's cell, of which the first is shown. The check against measurements was made without the larger cells, so it doesn't test that step.", "definition": "A barrier is the step in energy that a carrier meets in passing from the first layer into the second, as the mean of the superlattice's two interfaces. For electrons it is the second layer's conduction edge less the first's, and for holes the first layer's valence edge less the second's.", "barriers_eV": {"HSE06": {"electrons": 0.295, "holes": 0.114}, "HSE06 with spin–orbit coupling": {"electrons": 0.295, "holes": 0.108}}, "alignment_as_calculated": "of type I, with both carriers in the first layer, though its smaller barrier is near enough to zero for the method's error to change the type", "fields_along_0001_in_the_superlattices_layers_MV_per_cm": [-1.1, 1.3], "first_layer": {"material": "In0.125Al0.1875Ga0.6875N", "cell": "one special quasirandom structure of 32 atoms, and 6 random cells of 256 for its edges", "unstrained_a_by_Vegards_law_A": 3.212, "mean_strain_in_plane_percent": -0.93, "strain_along_growth_axis_percent": 0.73, "mean_tensile_stress_in_plane_GPa": -3.8, "mean_bond_lengths_A": {"Al–N": 1.898, "Ga–N": 1.949, "In–N": 2.089}, "band_gap_eV": {"HSE06": 3.058, "HSE06 with spin–orbit coupling": 3.063}, "standard_errors_of_the_random_cells_mean_eV": {"valence_edge": 0.017, "conduction_edge": 0.006, "gap": 0.022}, "small_cells_HSE06_valleys_above_its_own_conduction_edge_eV": {"Γ": [0.0], "U": [2.14, 2.13, 2.13], "K": [2.91], "M": [3.18, 3.16, 3.16]}, "small_cells_r2SCAN_splitting_of_top_two_valence_bands_by_strain_and_its_low_symmetry_eV": 0.162, "small_cells_own_highest_level_above_the_valence_edge_eV": 0.115, "structure_before_relaxing": {"cell_A": [[6.364, 0.0, 0.0], [-3.182, 5.511, 0.0], [0.0, 0.0, 10.475]], "symbols": ["Ga", "N", "Ga", "N", "Al", "N", "Ga", "N", "Ga", "N", "Ga", "N", "Ga", "N", "Al", "N", "Ga", "N", "Ga", "N", "In", "N", "Ga", "N", "Al", "N", "Ga", "N", "In", "N", "Ga", "N"], "positions_A": [[0.0, 1.837, 1.309], [0.0, 1.837, 3.273], [1.591, 0.919, 3.928], [1.591, 0.919, 0.655], [0.0, 1.837, 6.547], [0.0, 1.837, 8.511], [1.591, 0.919, 9.165], [1.591, 0.919, 5.892], [-1.591, 4.593, 1.309], [-1.591, 4.593, 3.273], [0.0, 3.674, 3.928], [0.0, 3.674, 0.655], [-1.591, 4.593, 6.547], [-1.591, 4.593, 8.511], [0.0, 3.674, 9.165], [0.0, 3.674, 5.892], [3.182, 1.837, 1.309], [3.182, 1.837, 3.273], [4.773, 0.919, 3.928], [4.773, 0.919, 0.655], [3.182, 1.837, 6.547], [3.182, 1.837, 8.511], [4.773, 0.919, 9.165], [4.773, 0.919, 5.892], [1.591, 4.593, 1.309], [1.591, 4.593, 3.273], [3.182, 3.674, 3.928], [3.182, 3.674, 0.655], [1.591, 4.593, 6.547], [1.591, 4.593, 8.511], [3.182, 3.674, 9.165], [3.182, 3.674, 5.892]]}, "structure_after_relaxing": {"cell_A": [[6.364, 0.0, 0.0], [-3.182, 5.511, 0.0], [0.0, 0.0, 10.492]], "symbols": ["Ga", "N", "Ga", "N", "Al", "N", "Ga", "N", "Ga", "N", "Ga", "N", "Ga", "N", "Al", "N", "Ga", "N", "Ga", "N", "In", "N", "Ga", "N", "Al", "N", "Ga", "N", "In", "N", "Ga", "N"], "positions_A": [[0.003, 1.846, 1.308], [0.01, 1.844, 3.239], [1.571, 0.91, 3.918], [1.577, 0.913, 0.655], [-0.007, 1.838, 6.535], [-0.007, 1.88, 8.485], [1.567, 0.914, 9.199], [1.465, 0.888, 5.878], [-1.578, 4.592, 1.306], [-1.575, 4.6, 3.243], [-0.009, 3.665, 3.907], [0.023, 3.684, 0.621], [-1.589, 4.588, 6.543], [-1.558, 4.569, 8.544], [-0.011, 3.661, 9.21], [-0.085, 3.582, 5.861], [3.171, 1.828, 1.314], [3.169, 1.826, 3.272], [4.788, 0.917, 3.865], [4.779, 0.882, 0.72], [3.193, 1.842, 6.576], [3.189, 1.843, 8.698], [4.796, 0.93, 9.265], [4.911, 0.99, 5.788], [1.573, 4.584, 1.298], [1.572, 4.585, 3.204], [3.188, 3.687, 3.847], [3.153, 3.696, 0.73], [1.594, 4.596, 6.593], [1.561, 4.575, 8.716], [3.198, 3.688, 9.276], [3.281, 3.739, 5.759]]}}, "second_layer": {"material": "Al0.125Ga0.875N", "cell": "one special quasirandom structure of 32 atoms", "unstrained_a_by_Vegards_law_A": 3.172, "mean_strain_in_plane_percent": 0.32, "strain_along_growth_axis_percent": -0.09, "mean_tensile_stress_in_plane_GPa": 1.6, "mean_bond_lengths_A": {"Al–N": 1.899, "Ga–N": 1.949}, "band_gap_eV": {"HSE06": 3.467, "HSE06 with spin–orbit coupling": 3.466}, "HSE06_valleys_above_conduction_edge_eV": {"Γ": [0.0], "U": [2.03, 2.03, 2.03], "K": [2.87], "M": [2.89, 2.9, 2.89]}, "r2SCAN_splitting_of_top_two_valence_bands_by_strain_and_the_cells_low_symmetry_eV": 0.006, "structure_before_relaxing": {"cell_A": [[6.364, 0.0, 0.0], [-3.182, 5.511, 0.0], [0.0, 0.0, 10.291]], "symbols": ["Al", "N", "Ga", "N", "Ga", "N", "Ga", "N", "Ga", "N", "Al", "N", "Ga", "N", "Ga", "N", "Ga", "N", "Ga", "N", "Ga", "N", "Ga", "N", "Ga", "N", "Ga", "N", "Ga", "N", "Ga", "N"], "positions_A": [[0.0, 1.837, 1.286], [0.0, 1.837, 3.216], [1.591, 0.919, 3.859], [1.591, 0.919, 0.643], [0.0, 1.837, 6.432], [0.0, 1.837, 8.361], [1.591, 0.919, 9.004], [1.591, 0.919, 5.788], [-1.591, 4.593, 1.286], [-1.591, 4.593, 3.216], [0.0, 3.674, 3.859], [0.0, 3.674, 0.643], [-1.591, 4.593, 6.432], [-1.591, 4.593, 8.361], [0.0, 3.674, 9.004], [0.0, 3.674, 5.788], [3.182, 1.837, 1.286], [3.182, 1.837, 3.216], [4.773, 0.919, 3.859], [4.773, 0.919, 0.643], [3.182, 1.837, 6.432], [3.182, 1.837, 8.361], [4.773, 0.919, 9.004], [4.773, 0.919, 5.788], [1.591, 4.593, 1.286], [1.591, 4.593, 3.216], [3.182, 3.674, 3.859], [3.182, 3.674, 0.643], [1.591, 4.593, 6.432], [1.591, 4.593, 8.361], [3.182, 3.674, 9.004], [3.182, 3.674, 5.788]]}, "structure_after_relaxing": {"cell_A": [[6.364, 0.0, 0.0], [-3.182, 5.511, 0.0], [0.0, 0.0, 10.3]], "symbols": ["Al", "N", "Ga", "N", "Ga", "N", "Ga", "N", "Ga", "N", "Al", "N", "Ga", "N", "Ga", "N", "Ga", "N", "Ga", "N", "Ga", "N", "Ga", "N", "Ga", "N", "Ga", "N", "Ga", "N", "Ga", "N"], "positions_A": [[0.0, 1.84, 1.289], [-0.0, 1.879, 3.19], [1.584, 0.922, 3.846], [1.553, 0.937, 0.676], [0.0, 1.844, 6.422], [-0.0, 1.839, 8.37], [1.587, 0.919, 9.016], [1.589, 0.919, 5.796], [-1.587, 4.592, 1.289], [-1.556, 4.574, 3.244], [-0.0, 3.668, 3.84], [0.0, 3.633, 0.67], [-1.582, 4.589, 6.421], [-1.586, 4.593, 8.376], [-0.0, 3.671, 9.018], [-0.0, 3.671, 5.739], [3.182, 1.836, 1.28], [3.182, 1.838, 3.225], [4.78, 0.922, 3.846], [4.811, 0.937, 0.676], [3.182, 1.835, 6.431], [3.182, 1.834, 8.385], [4.777, 0.919, 9.016], [4.775, 0.919, 5.796], [1.587, 4.592, 1.289], [1.556, 4.574, 3.244], [3.182, 3.676, 3.855], [3.182, 3.677, 0.654], [1.582, 4.589, 6.421], [1.586, 4.593, 8.376], [3.182, 3.676, 9.005], [3.182, 3.674, 5.805]]}}, "superlattice_before_relaxing": {"cell_A": [[6.364, 0.0, 0.0], [-3.182, 5.511, 0.0], [0.0, 0.0, 31.188]], "symbols": ["Ga", "N", "Ga", "N", "Al", "N", "Ga", "N", "Ga", "N", "Ga", "N", "Ga", "N", "Al", "N", "Ga", "N", "Ga", "N", "In", "N", "Ga", "N", "Al", "N", "Ga", "N", "In", "N", "Ga", "N", "Ga", "N", "Ga", "N", "Ga", "N", "Ga", "N", "Ga", "N", "Ga", "N", "Al", "N", "Ga", "N", "Al", "N", "Ga", "N", "Ga", "N", "Ga", "N", "Ga", "N", "Al", "N", "Ga", "N", "Ga", "N", "Ga", "N", "Ga", "N", "Ga", "N", "Ga", "N", "Ga", "N", "Ga", "N", "Ga", "N", "Ga", "N", "Al", "N", "Ga", "N", "Ga", "N", "Al", "N", "Ga", "N", "Ga", "N", "Ga", "N", "Ga", "N"], "positions_A": [[0.003, 1.846, 1.308], [0.01, 1.844, 3.239], [1.571, 0.91, 3.918], [1.577, 0.913, 0.655], [-0.007, 1.838, 6.535], [-0.007, 1.88, 8.485], [1.567, 0.914, 9.199], [1.465, 0.888, 5.878], [-1.578, 4.592, 1.306], [-1.575, 4.6, 3.243], [-0.009, 3.665, 3.907], [0.023, 3.684, 0.621], [-1.589, 4.588, 6.543], [-1.558, 4.569, 8.544], [-0.011, 3.661, 9.21], [-0.085, 3.582, 5.861], [3.171, 1.828, 1.314], [3.169, 1.826, 3.272], [4.788, 0.917, 3.865], [4.779, 0.882, 0.72], [3.193, 1.842, 6.576], [3.189, 1.843, 8.698], [4.796, 0.93, 9.265], [4.911, 0.99, 5.788], [1.573, 4.584, 1.298], [1.572, 4.585, 3.204], [3.188, 3.687, 3.847], [3.153, 3.696, 0.73], [1.594, 4.596, 6.593], [1.561, 4.575, 8.716], [3.198, 3.688, 9.276], [3.281, 3.739, 5.759], [0.003, 1.846, 11.8], [0.01, 1.844, 13.731], [1.571, 0.91, 14.409], [1.577, 0.913, 11.147], [-1.578, 4.592, 11.797], [-1.575, 4.6, 13.735], [-0.009, 3.665, 14.399], [0.023, 3.684, 11.113], [3.171, 1.828, 11.806], [3.169, 1.826, 13.763], [4.788, 0.917, 14.357], [4.779, 0.882, 11.211], [1.573, 4.584, 11.789], [1.572, 4.585, 13.696], [3.188, 3.687, 14.338], [3.153, 3.696, 11.221], [0.0, 1.84, 17.026], [0.0, 1.879, 18.927], [1.584, 0.922, 19.583], [1.553, 0.937, 16.413], [0.0, 1.844, 22.16], [0.0, 1.839, 24.107], [1.587, 0.919, 24.753], [1.589, 0.919, 21.533], [-1.587, 4.592, 17.027], [-1.556, 4.574, 18.982], [0.0, 3.668, 19.577], [0.0, 3.633, 16.407], [-1.582, 4.589, 22.158], [-1.586, 4.593, 24.113], [0.0, 3.671, 24.755], [0.0, 3.671, 21.476], [3.182, 1.836, 17.017], [3.182, 1.838, 18.962], [4.78, 0.922, 19.583], [4.811, 0.937, 16.413], [3.182, 1.835, 22.168], [3.182, 1.834, 24.122], [4.777, 0.919, 24.753], [4.775, 0.919, 21.533], [1.587, 4.592, 17.027], [1.556, 4.574, 18.982], [3.182, 3.676, 19.592], [3.182, 3.677, 16.392], [1.582, 4.589, 22.158], [1.586, 4.593, 24.113], [3.182, 3.676, 24.742], [3.182, 3.674, 21.542], [0.0, 1.84, 27.327], [0.0, 1.879, 29.227], [1.584, 0.922, 29.883], [1.553, 0.937, 26.713], [-1.587, 4.592, 27.327], [-1.556, 4.574, 29.282], [0.0, 3.668, 29.878], [0.0, 3.633, 26.707], [3.182, 1.836, 27.317], [3.182, 1.838, 29.263], [4.78, 0.922, 29.883], [4.811, 0.937, 26.713], [1.587, 4.592, 27.327], [1.556, 4.574, 29.282], [3.182, 3.676, 29.893], [3.182, 3.677, 26.692]]}, "superlattice_after_relaxing": {"cell_A": [[6.364, 0.0, 0.0], [-3.182, 5.511, 0.0], [0.0, 0.0, 31.188]], "symbols": ["Ga", "N", "Ga", "N", "Al", "N", "Ga", "N", "Ga", "N", "Ga", "N", "Ga", "N", "Al", "N", "Ga", "N", "Ga", "N", "In", "N", "Ga", "N", "Al", "N", "Ga", "N", "In", "N", "Ga", "N", "Ga", "N", "Ga", "N", "Ga", "N", "Ga", "N", "Ga", "N", "Ga", "N", "Al", "N", "Ga", "N", "Al", "N", "Ga", "N", "Ga", "N", "Ga", "N", "Ga", "N", "Al", "N", "Ga", "N", "Ga", "N", "Ga", "N", "Ga", "N", "Ga", "N", "Ga", "N", "Ga", "N", "Ga", "N", "Ga", "N", "Ga", "N", "Al", "N", "Ga", "N", "Ga", "N", "Al", "N", "Ga", "N", "Ga", "N", "Ga", "N", "Ga", "N"], "positions_A": [[0.006, 1.849, 1.282], [0.012, 1.847, 3.225], [1.575, 0.913, 3.903], [1.593, 0.922, 0.653], [-0.002, 1.841, 6.536], [-0.003, 1.882, 8.496], [1.569, 0.914, 9.215], [1.469, 0.891, 5.874], [-1.574, 4.593, 1.281], [-1.572, 4.602, 3.23], [-0.004, 3.669, 3.894], [0.042, 3.695, 0.617], [-1.583, 4.592, 6.543], [-1.554, 4.57, 8.556], [-0.01, 3.662, 9.225], [-0.08, 3.585, 5.858], [3.182, 1.834, 1.306], [3.177, 1.831, 3.269], [4.795, 0.923, 3.864], [4.777, 0.88, 0.686], [3.195, 1.844, 6.578], [3.19, 1.844, 8.709], [4.799, 0.931, 9.273], [4.915, 0.993, 5.792], [1.583, 4.59, 1.291], [1.581, 4.592, 3.201], [3.195, 3.692, 3.846], [3.15, 3.695, 0.698], [1.598, 4.599, 6.598], [1.562, 4.576, 8.727], [3.201, 3.689, 9.285], [3.285, 3.743, 5.764], [-0.002, 1.844, 11.828], [-0.003, 1.838, 13.774], [1.583, 0.918, 14.423], [1.576, 0.913, 11.174], [-1.584, 4.589, 11.827], [-1.589, 4.592, 13.78], [0.002, 3.673, 14.415], [0.022, 3.684, 11.139], [3.176, 1.832, 11.818], [3.175, 1.83, 13.779], [4.771, 0.907, 14.404], [4.78, 0.883, 11.224], [1.577, 4.586, 11.803], [1.577, 4.589, 13.712], [3.168, 3.678, 14.393], [3.153, 3.698, 11.234], [-0.006, 1.837, 16.993], [-0.006, 1.877, 18.898], [1.58, 0.92, 19.559], [1.548, 0.934, 16.382], [-0.004, 1.841, 22.149], [-0.002, 1.837, 24.102], [1.584, 0.917, 24.758], [1.585, 0.917, 21.515], [-1.594, 4.587, 16.997], [-1.561, 4.569, 18.956], [-0.005, 3.665, 19.558], [-0.003, 3.632, 16.37], [-1.586, 4.587, 22.148], [-1.588, 4.591, 24.109], [-0.002, 3.668, 24.757], [-0.004, 3.668, 21.46], [3.179, 1.834, 16.983], [3.178, 1.836, 18.933], [4.775, 0.92, 19.562], [4.806, 0.931, 16.371], [3.178, 1.831, 22.159], [3.179, 1.831, 24.118], [4.776, 0.917, 24.755], [4.771, 0.917, 21.517], [1.583, 4.59, 17.001], [1.552, 4.57, 18.959], [3.178, 3.673, 19.574], [3.173, 3.676, 16.349], [1.578, 4.587, 22.148], [1.584, 4.59, 24.108], [3.18, 3.674, 24.744], [3.178, 3.671, 21.527], [-0.002, 1.839, 27.341], [-0.003, 1.88, 29.246], [1.586, 0.923, 29.896], [1.553, 0.936, 26.725], [-1.588, 4.589, 27.344], [-1.556, 4.57, 29.304], [0.005, 3.67, 29.903], [-0.001, 3.631, 26.715], [3.184, 1.836, 27.332], [3.187, 1.841, 29.282], [4.78, 0.919, 29.912], [4.811, 0.936, 26.72], [1.588, 4.591, 27.339], [1.558, 4.574, 29.295], [3.179, 3.678, 29.925], [3.182, 3.676, 26.698]]}, "run_times": ["r²SCAN+rVV10 relaxation of the 32-atom cell in our DFT code (32 atoms): 30 s on 16 vCPUs (Intel Xeon).", "HSE06 levels of the 32-atom cell in our DFT code (32 atoms): 61 s on 16 vCPUs (Intel Xeon).", "r²SCAN+rVV10 relaxation of a random cell of 256 atoms in our DFT code, 6 runs (256 atoms): 154 to 571 s each on 32 vCPUs (AMD EPYC, Intel Xeon).", "HSE06 levels of a random cell of 256 atoms in our DFT code, 6 runs (256 atoms): 142 to 353 s each on 32 vCPUs (AMD EPYC, Intel Xeon)."]}